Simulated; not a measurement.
{"material": "amorphous Mg₇₀Zn₂₇Au₃", "nominal_atomic_percent": {"Au": 3.0, "Mg": 70.0, "Zn": 27.0}, "how_its_cells_were_made": "The learned potential PET-MAD-S 1.6 cooled 6 melts of about 100 atoms (starting temperature 1100 to 1300 K) at 12 to 15 K/ps, with its pressure corrected to DFT's, to 45% of their starting temperature, and then to 300 K in a few ps. VASP, in r²SCAN at one k-point, without spin, then relaxed each glass's atoms and volume at 0 K. So fast a quench leaves more disorder than a real glass has, and the composition may really crystallise or unmix.", "cell": "Number 2 of 6. One cell's values scatter about the glass's.", "atoms_in_the_cell": {"Au": 4, "Mg": 71, "Zn": 27}, "structure": {"method": "A learned potential's quench, relaxed in r²SCAN by VASP.", "cubic_cell_side_angstrom": 12.673, "positions_angstrom": {"Au": [[1.31, 5.16, 6.81], [1.85, 12.39, 2.83], [3.32, 8.06, 2.79], [7.56, 3.18, 7.43]], "Mg": [[12.24, 8.57, 5.81], [6.82, 5.65, 11.79], [0.89, 9.89, 10.38], [9.97, 1.97, 7.0], [0.64, 7.17, 8.6], [10.45, 3.72, 4.27], [7.26, 4.59, 4.89], [10.93, 1.64, 10.2], [8.71, 4.98, 9.3], [10.89, 8.65, 10.75], [12.04, 4.05, 1.55], [12.01, 6.79, 3.1], [11.97, 11.79, 1.88], [3.47, 6.63, 7.65], [7.58, 2.95, 0.07], [5.83, 9.39, 2.8], [7.61, 8.19, 0.59], [5.17, 12.24, 4.02], [10.58, 10.28, 4.05], [2.22, 2.94, 1.75], [11.18, 11.45, 11.57], [10.36, 7.25, 7.95], [7.19, 0.6, 8.38], [10.31, 4.01, 11.75], [1.0, 4.38, 4.05], [11.77, 4.35, 8.39], [2.86, 3.63, 8.45], [1.8, 6.21, 1.24], [5.85, 10.96, 0.17], [4.83, 11.76, 7.13], [1.76, 11.65, 0.12], [5.42, 8.48, 11.13], [9.22, 5.49, 1.78], [1.05, 9.57, 2.93], [0.15, 1.56, 12.54], [2.93, 8.85, 0.02], [3.59, 9.83, 4.94], [1.99, 7.1, 4.91], [0.41, 2.53, 6.39], [8.31, 10.26, 8.48], [8.02, 7.8, 9.97], [3.56, 4.34, 5.48], [2.15, 0.32, 7.82], [9.98, 0.62, 3.93], [2.75, 1.4, 4.73], [10.05, 1.52, 1.04], [11.51, 10.38, 8.1], [3.59, 11.24, 10.21], [5.7, 0.94, 11.37], [8.44, 0.02, 11.31], [2.86, 1.92, 11.14], [5.72, 3.49, 9.67], [5.07, 6.98, 4.87], [7.46, 7.0, 7.02], [4.6, 3.79, 0.27], [0.81, 4.39, 11.28], [3.59, 5.89, 10.95], [0.42, 11.86, 5.34], [10.44, 8.61, 1.26], [5.31, 9.0, 8.19], [12.66, 1.64, 3.33], [2.08, 9.76, 7.55], [9.48, 6.98, 4.74], [7.08, 0.62, 1.91], [4.08, 0.65, 1.3], [5.08, 2.15, 6.67], [7.51, 1.39, 5.19], [5.23, 2.71, 3.31], [6.83, 9.68, 5.62], [4.96, 6.83, 1.1], [8.96, 11.1, 1.31]], "Zn": [[12.12, 0.44, 7.96], [6.34, 11.06, 10.08], [11.74, 5.77, 5.72], [11.43, 6.09, 10.34], [5.84, 6.34, 9.24], [9.51, 4.85, 6.65], [8.51, 10.03, 11.43], [4.41, 1.03, 9.03], [6.53, 4.79, 2.01], [0.82, 12.58, 10.33], [0.73, 2.25, 9.37], [8.46, 9.01, 3.15], [1.06, 7.2, 11.32], [8.3, 2.43, 10.11], [5.55, 4.91, 7.17], [7.14, 6.93, 3.13], [3.0, 8.34, 9.81], [9.07, 11.85, 6.27], [3.65, 10.68, 2.06], [8.21, 2.93, 2.82], [7.92, 11.45, 3.88], [9.51, 9.25, 6.31], [0.16, 9.14, 0.25], [11.8, 6.41, 0.26], [9.79, 12.44, 8.76], [3.69, 5.12, 2.9], [9.43, 6.59, 11.93]]}}, "density": {"method": "The volume that VASP's r²SCAN gave after the learned potential's quench.", "known_error": "Against 31 measured amorphous metals it was 3% high on average, and its root-mean-square error in a change was 9%.", "g_per_cm3": 3.49}, "resistivity": {"method": "Calculated by the Kubo–Greenwood formula, in r²SCAN without spin, by our plane-wave PAW DFT code, at 500 eV on a shifted 3×3×3 mesh. The formula's delta function is broadened to a half-width of 0.1 eV at 1/e of its height. The conductivity is averaged over the axes. The structure is VASP's relaxed one, with no thermal motion, so the temperature enters only by the Fermi function. Spin–orbit coupling, localisation beyond the cell, and a real sample's impurities, voids and surfaces are left out.", "known_error": "It narrowly missed our bar on 93 measured amorphous metals with under 40% of Mn, Fe and Co. It was about 10% low on average, and the root-mean-square error of the logarithm was 26% (32% among films), against 53% for one constant. By a split made afterwards, the 71 that are based on transition metals give 21% against 28%, with 83% of clearly different pairs in the right order, where our bar is 85%. All ten that measure over 300 µΩ cm came out at 0.4 to 0.7 of that. Only one of the 93 held nitrogen, and none was a boride or phosphide of an early transition metal.", "cautions": ["Some of these results are doubtful; see the notes after them."], "at_300_k_microohm_cm": 43.5, "at_other_broadenings_microohm_cm": {"0.05 eV": 52.0, "0.2 eV": 44.4, "0.4 eV": 53.6}, "notes_on_the_results": {"cautions": ["In this cell, the program found no broadening at which the conductivity is level at 300 K.", "Among the 16 checked alloys that were calculated at under 100 µΩ cm, one constant did nearly as well as this method (27% against 24%), and so good a conductor can need a larger cell."]}}, "density_of_states": {"method": "Our sums over the same levels, in r²SCAN without spin, by our plane-wave PAW DFT code, each broadened by exp(−x²/s²) with s = 0.15 eV, and counting both spins.", "known_error": "It wasn't checked against measurements. A measured Sommerfeld coefficient is larger than the bare one, by the electrons' coupling to vibrations and spins.", "at_the_fermi_level_per_ev_and_atom": 0.37}, "run_times": ["r²SCAN ground state and Kubo–Greenwood sums in our DFT code (102 atoms): 217 s on 16 vCPUs (AMD EPYC)."]}